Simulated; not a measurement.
{"title": "The residual resistivity of ZrN (rock salt) with S on sites of N, 12.0 for each 100 of all its sites, which is 24% of its N sites", "composition, at.%": {"Zr": 50.0, "N": 38.0, "S": 12.0}, "the perfect crystal": "ZrN (rock salt), Fm-3m (225)", "series": ["The residual resistivity of ZrN (rock salt) with S on sites of N", "The residual resistivity of ZrN (rock salt) with defects, about 12 for each 100 of all the crystal's sites", "The residual resistivity of nitrides with S on sites of N, about 12 for each 100 of all the crystal's sites"], "method": "The Kubo–Greenwood formula, summed by our own script on the levels and velocities of plane-wave PAW DFT in VASP 6.6.1, in r²SCAN, PBEsol and LDA, all on structures that PBEsol relaxed at 520 eV on 2×2×2 k-points. Each method has one self-consistent run on each cell, on 8 other inequivalent k-points, at 400 eV, with a Gaussian smearing of 0.1 eV and the PBE PAW datasets N, S and Zr_sv. The runs have no spin, and no moments were tried. A periodic cell conducts perfectly by itself, so each one's conductivity, as a mean over directions, was summed with an added scattering rate η of 0.1 to 0.5 eV (a Lorentzian's half width), and fitted to 1/(ρ + aη) + cη. The result is the cells' mean ρ, and the extrapolation is our own. The atoms are at rest, so it leaves out phonons, as well as grain boundaries, surfaces, spin–orbit coupling and localisation beyond the cell.", "structures found by": "Three supercells of different shapes each had 104 Zr and 104 N sites. In each, 25 random N atoms were replaced by S. Each cell was shaken and relaxed on the learned potential PET-MAD, and PBEsol then relaxed its atoms and its cell. The disorder is frozen in, and wasn't annealed. We didn't calculate whether the crystal would hold so much, or would hold it in this form, so a real film may instead have other defects, clusters or a second phase.", "our tests": "We compared about 680 of our results with about 3 defects for each 100 sites, in PBEsol, with the dilute limit by another method and program, which they needn't match exactly. In hosts with ample carriers, about 530 defects with no spin gave a median of 0.99 times that limit, with four fifths between 0.78 and 1.22 times, and all between 0.3 and 2.5. Another 70 weak scatterers, whose limit is under 5 µΩ·cm, gave 0.8 to 2.3 times, and 34 that were run with spin 0.2 to 1.9. In semimetals and other hosts with few carriers, 46 gave 0.1 to 3.3 times. That leaves out the cases that we call unresolved and ten whose guests lay in another place, and no larger amount was compared. The functionals share these errors, so their spread is no bound on them.", "lab check": "This method narrowly passed its lab check on crystals. r²SCAN (or PBEsol, for three with moments) was off by a factor of 1.32 on average, where our limit for passing is 1.35, against the measured residual resistivities of 21 crystals with 2 to 26% of vacancies or solutes. It gave 0.6 to 1.3 times the measured value, but 3.5 times for one nitride whose perfect crystal is unstable. It put in the right order all ten pairs that differ only in amount, and whose measured values differ by over 20%. None had interstitials or exchanged atoms, and none was of NiAl, TiN, Ru, Mo, Rh or Ir.", "results": {"r²SCAN": {"the residual resistivity, in µΩ·cm": 49.7, "the same from each cell alone, µΩ·cm": [49.8, 58.7, 40.5], "the same from η of 0.2 to 0.6 eV, µΩ·cm": 52.3, "the same for the perfect crystal, which should give zero, µΩ·cm": 0.1, "states at the Fermi level, per eV and atom": 0.35, "the perfect crystal's states there": 0.31}, "PBEsol": {"the residual resistivity, in µΩ·cm": 46.7, "the same from each cell alone, µΩ·cm": [46.2, 55.1, 38.9], "the same from η of 0.2 to 0.6 eV, µΩ·cm": 49.2, "the same for the perfect crystal, which should give zero, µΩ·cm": 0.1, "states at the Fermi level, per eV and atom": 0.37, "the perfect crystal's states there": 0.32}, "LDA": {"the residual resistivity, in µΩ·cm": 46.9, "the same from each cell alone, µΩ·cm": [46.4, 55.1, 39.2], "the same from η of 0.2 to 0.6 eV, µΩ·cm": 49.5, "the same for the perfect crystal, which should give zero, µΩ·cm": 0.1, "states at the Fermi level, per eV and atom": 0.37, "the perfect crystal's states there": 0.32}}, "the methods' range, as % of their mean": 6, "the resistivity over the number of defects for each 100 of all the sites, µΩ·cm": {"r²SCAN": 4.1, "PBEsol": 3.9, "LDA": 3.9}, "each element's rough share of the states at the Fermi level within the atoms' spheres, in r²SCAN, %": {"Zr": 85, "N": 12, "S": 3}, "the relaxed cells, in PBEsol": {"density, g/cm³": 6.92, "the perfect crystal's density, g/cm³": 7.4, "swelling over the perfect crystal with as many sites, % by volume (unsure by 0.5 points or more)": 11.2, "the largest principal strain of any cell against the perfect crystal, at equal volumes, % (unsure by up to 2 points)": 0.5, "rms move of the atoms from their sites, Å": 0.18, "shortest and typical distance from an atom of the first element to the nearest of the second, Å": {"S–S": [3.01, 3.17], "S–N": [3.14, 3.27], "S–Zr": [2.37, 2.46], "N–N": [3.12, 3.23], "N–Zr": [2.12, 2.22], "Zr–Zr": [2.85, 3.07]}}, "the first cell": {"vectors, Å": [[7.12, -9.427, 7.079], [-11.791, -7.057, -0.059], [4.689, -7.111, -11.796]], "atoms, Å": [["N", -2.35, -18.83, -5.03], ["N", -2.31, -9.41, -9.51], ["N", 7.07, -16.53, -2.35], ["N", 2.41, -11.85, -7.07], ["N", 4.69, -9.54, -7.1], ["N", -4.69, -14.15, -7.04], ["N", 2.37, -14.23, -4.73], ["N", 4.7, -11.89, -4.81], ["N", -4.73, -16.5, -4.78], ["N", 2.52, -16.56, -2.36], ["N", 4.71, -14.2, -2.47], ["N", -4.61, -9.46, -7.11], ["N", 4.78, -16.6, -0.04], ["N", 7.09, -14.24, -0.12], ["N", -2.34, -11.73, -7.13], ["N", 0.01, -9.47, -7.1], ["N", 2.37, -7.2, -6.98], ["N", -7.03, -11.88, -7.18], ["N", -2.33, -14.18, -4.71], ["N", 0.0, -11.77, -4.73], ["N", -4.7, -11.77, -4.78], ["N", 2.29, -11.83, -2.47], ["N", 4.72, -9.49, -2.35], ["N", -4.78, -14.11, -2.38], ["N", 0.06, -16.5, 0.13], ["N", 2.34, -14.23, -0.05], ["N", -4.7, -16.37, 0.0], ["N", -4.75, -7.13, -4.77], ["N", -2.34, -16.44, 2.35], ["N", -0.07, -7.16, -4.74], ["N", 2.42, -4.68, -4.7], ["N", -7.08, -9.36, -4.69], ["N", -2.33, -11.71, -2.36], ["N", 2.37, -7.11, -2.3], ["N", -2.36, -14.07, -0.01], ["N", -0.09, -11.79, 0.01], ["N", 2.37, -9.41, 0.1], ["N", 4.71, -7.04, 0.1], ["N", -4.71, -11.87, -0.05], ["N", -0.05, -14.13, 2.37], ["N", 4.75, -9.24, 2.36], ["N", -4.7, -14.1, 2.3], ["N", -7.12, -6.99, -2.52], ["N", 2.25, -14.11, 4.55], ["N", 4.75, -11.73, 4.87], ["N", -4.71, -16.33, 4.66], ["N", -4.79, -9.42, -2.47], ["N", -2.38, -7.08, -2.34], ["N", -9.42, -9.37, -2.38], ["N", -2.32, -9.43, 0.06], ["N", 0.09, -7.12, 0.06], ["N", 2.37, -4.8, -0.01], ["N", -7.12, -9.44, -0.18], ["N", -2.38, -11.78, 2.32], ["N", 0.07, -9.42, 2.4], ["N", 2.38, -7.03, 2.34], ["N", -7.07, -11.84, 2.29], ["N", -2.34, -14.1, 4.66], ["N", -0.01, -11.76, 4.67], ["N", 2.34, -9.34, 4.68], ["N", 4.74, -7.03, 4.6], ["N", -4.68, -11.81, 4.57], ["N", -7.15, -4.65, -0.12], ["N", 0.01, -21.25, -4.81], ["N", -2.31, -4.8, 0.05], ["N", 0.05, -2.39, 0.09], ["N", -2.15, -7.09, 2.37], ["N", 0.08, -4.74, 2.39], ["N", -4.82, -16.59, -9.55], ["N", 2.49, -16.53, -7.1], ["N", 4.75, -14.18, -7.1], ["N", 7.07, -11.85, -7.19], ["N", 2.34, -18.85, -4.8], ["N", 4.7, -16.51, -4.77], ["N", 7.04, -14.11, -4.8], ["N", 2.42, -9.56, -9.45], ["N", 4.66, -7.24, -9.44], ["N", -4.71, -11.85, -9.48], ["N", 0.08, -14.16, -7.02], ["S", 9.48, -14.23, -2.41], ["S", 0.02, -19.03, -2.44], ["S", -0.02, -16.55, -4.59], ["S", 6.96, -11.83, -2.47], ["S", -2.24, -16.44, -2.34], ["S", -2.22, -18.85, -0.18], ["S", 2.46, -9.44, -4.65], ["S", 4.69, -7.1, -4.66], ["S", -0.04, -14.28, -2.39], ["S", 4.62, -11.84, 0.09], ["S", 4.74, -13.96, 2.32], ["S", 7.15, -11.83, 2.45], ["S", -2.4, -9.48, -4.68], ["S", -0.02, -9.4, -2.39], ["S", -7.04, -11.8, -2.49], ["S", 2.36, -11.79, 2.24], ["S", -0.17, -4.53, -2.45], ["S", 7.12, -18.8, -4.64], ["S", 9.31, -16.58, -4.65], ["S", -4.61, -7.17, 0.08], ["S", -9.41, -7.1, 0.0], ["S", -4.78, -9.41, 2.25], ["S", -2.29, -16.44, -7.32], ["S", -2.26, -14.19, -9.49], ["S", -0.02, -11.76, -9.52], ["Zr", 7.04, -14.17, -7.13], ["Zr", 2.36, -21.09, -4.81], ["Zr", 4.59, -18.91, -4.81], ["Zr", 6.84, -16.31, -4.87], ["Zr", 9.43, -14.04, -4.97], ["Zr", 0.36, -14.16, -9.13], ["Zr", 2.54, -11.86, -9.41], ["Zr", 4.75, -9.49, -9.44], ["Zr", -2.37, -18.99, -7.21], ["Zr", 0.29, -16.57, -7.09], ["Zr", 2.46, -14.17, -7.06], ["Zr", 4.73, -11.84, -7.1], ["Zr", 0.03, -19.06, -5.03], ["Zr", 2.53, -16.54, -4.77], ["Zr", 4.7, -14.14, -4.77], ["Zr", 7.09, -11.87, -4.98], ["Zr", -6.86, -12.08, -9.41], ["Zr", 2.52, -18.87, -2.42], ["Zr", 4.72, -16.58, -2.39], ["Zr", 6.93, -14.37, -2.33], ["Zr", -4.85, -14.24, -9.26], ["Zr", -2.58, -11.63, -9.56], ["Zr", 0.04, -9.26, -9.22], ["Zr", 2.38, -7.32, -9.23], ["Zr", -4.85, -16.55, -7.17], ["Zr", -2.36, -13.93, -6.93], ["Zr", 0.05, -11.81, -6.97], ["Zr", 2.4, -9.52, -7.19], ["Zr", 4.74, -7.19, -7.18], ["Zr", -2.6, -16.49, -4.85], ["Zr", 0.0, -14.0, -4.91], ["Zr", 2.33, -11.99, -4.75], ["Zr", 4.96, -9.68, -4.79], ["Zr", -2.45, -18.84, -2.84], ["Zr", 0.37, -16.64, -2.01], ["Zr", 2.51, -14.22, -2.38], ["Zr", 4.51, -11.79, -2.53], ["Zr", 0.28, -18.87, 0.1], ["Zr", 2.46, -16.54, 0.02], ["Zr", 4.7, -14.39, -0.2], ["Zr", 7.1, -11.62, -0.02], ["Zr", -4.68, -11.79, -7.1], ["Zr", -2.38, -9.47, -7.24], ["Zr", -0.02, -7.13, -7.08], ["Zr", 2.38, -4.96, -6.94], ["Zr", -4.58, -14.09, -4.78], ["Zr", -2.34, -11.95, -4.74], ["Zr", 0.04, -9.48, -4.96], ["Zr", 2.14, -6.94, -4.66], ["Zr", -4.84, -16.37, -2.31], ["Zr", -2.55, -13.94, -2.42], ["Zr", 0.0, -11.83, -2.37], ["Zr", 2.52, -9.4, -2.1], ["Zr", 4.7, -7.26, -2.11], ["Zr", -2.39, -16.29, 0.19], ["Zr", 0.0, -14.12, 0.13], ["Zr", 2.12, -11.91, -0.25], ["Zr", 4.73, -9.29, 0.06], ["Zr", -9.27, -9.42, -4.62], ["Zr", 0.01, -16.5, 2.32], ["Zr", 2.2, -14.33, 2.3], ["Zr", 4.75, -11.42, 2.72], ["Zr", -7.05, -11.61, -5.01], ["Zr", -4.89, -9.43, -4.74], ["Zr", -2.33, -7.03, -4.68], ["Zr", 0.15, -4.93, -5.01], ["Zr", -4.55, -11.79, -2.43], ["Zr", -2.55, -9.41, -2.13], ["Zr", 0.01, -6.99, -2.32], ["Zr", 2.29, -4.79, -2.37], ["Zr", -4.7, -14.1, -0.04], ["Zr", -2.34, -11.8, 0.0], ["Zr", 0.05, -9.45, 0.16], ["Zr", 2.33, -7.03, 0.0], ["Zr", -4.71, -16.31, 2.3], ["Zr", -2.34, -14.09, 2.34], ["Zr", -0.16, -11.77, 2.36], ["Zr", 2.4, -9.25, 2.38], ["Zr", 4.72, -7.04, 2.35], ["Zr", -2.35, -16.42, 4.52], ["Zr", 0.0, -14.1, 4.64], ["Zr", 2.33, -11.72, 4.71], ["Zr", 4.71, -9.31, 4.63], ["Zr", -7.09, -9.23, -2.36], ["Zr", -4.74, -7.05, -2.51], ["Zr", -2.65, -4.8, -2.22], ["Zr", 0.04, -2.04, -2.13], ["Zr", -7.08, -11.82, 0.05], ["Zr", -4.79, -9.68, -0.24], ["Zr", -2.11, -7.02, -0.03], ["Zr", 0.07, -4.78, 0.11], ["Zr", -4.66, -11.9, 2.33], ["Zr", -2.21, -9.42, 2.32], ["Zr", 0.04, -7.08, 2.38], ["Zr", 2.36, -4.75, 2.35], ["Zr", -4.65, -14.13, 4.63], ["Zr", -2.32, -11.77, 4.65], ["Zr", 0.01, -9.42, 4.67], ["Zr", -9.48, -9.66, -0.12], ["Zr", -7.02, -6.95, -0.3], ["Zr", -4.85, -4.72, -0.29], ["Zr", -2.16, -2.61, -0.03], ["Zr", -0.02, -23.5, -4.77], ["Zr", -7.33, -9.64, 1.98]]}, "run_times": ["relaxations with the learned potential PET-MAD, and not DFT, 4 runs (208 atoms): 28 to 44 s each on 4 vCPUs (AMD EPYC).", "PBEsol relaxation, in VASP, 4 runs (208 atoms): 1,912 to 5,910 s each on 32 vCPUs (AMD EPYC).", "r²SCAN single point with optical matrix elements, in VASP, 6 runs (208 atoms): 1,809 to 5,465 s each on 32 vCPUs (AMD EPYC, Intel Xeon).", "PBEsol single point with optical matrix elements, in VASP, 6 runs (208 atoms): 1,784 to 3,486 s each on 32 vCPUs (AMD EPYC, Intel Xeon).", "LDA single point with optical matrix elements, in VASP, 6 runs (208 atoms): 1,714 to 3,178 s each on 32 vCPUs (AMD EPYC, Intel Xeon)."]}